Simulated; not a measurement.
{"formula": "Ge3Sb2O9", "space_group": "P6_3/m", "property": "band gap under pressure", "method": {"name": "r²SCAN+rVV10, from cells of slightly less and more volume with the shape and atoms relaxed, at 0 K", "program": "dft", "known_error": "In our tests of r²SCAN on nine mostly stiff crystals without moments, the gap's dE/d ln V was on average 1.0 eV from the measured one and its dE/dP 7 meV per GPa, though a soft crystal's error per GPa can be many times that."}, "notes": ["Its molecules, chains or layers are only weakly bound to one another, so the modulus, and any slope per GPa, is rough.", "The slopes leave out spin–orbit coupling, which can change them.", "The remaining notes are on the crystal's structure and ground state.", "The gap in r²SCAN+rVV10 is typically 20 to 30% too narrow, by our tests."], "caution": "Some of these results are doubtful; see the notes after them.", "values": {"gap_slope_with_pressure_meV_per_GPa": -27.6, "gap_slope_with_log_volume_eV": 1.21, "least_direct_gap_slope_with_log_volume_eV": 0.84, "hydrostatic_bulk_modulus_GPa": 43.7}, "structure": {"cell": {"a": 7.061, "c": 9.54}, "sites": [["Ge", "6h", 0.0815, 0.29, 0.25], ["Sb", "4f", "1/3", "2/3", 0.5184], ["O", "6h", 0.2649, 0.1917, 0.25], ["O", "12i", 0.0976, 0.433, 0.0985]], "relaxed_in": "r²SCAN+rVV10", "starting_structure": "a measured one from the Crystallography Open Database"}, "ground_state": {"method": "r²SCAN+rVV10", "program": "dft", "energy_above_hull_meV_per_atom": 54, "band_gap_eV": 3.61, "band_gap_with_spin_orbit_eV": 3.59, "magnetic_order": "none"}, "notes_on_the_results": {"notes": ["With 2% less and more volume (steps of 0.02 in ln V), and the shape and atoms relaxed, the pressure changes by +0.95 and −0.80 GPa, which is a bulk modulus of 43.7 GPa. Each 1% of volume changes a by 0.26% and c by 0.48%.", "The r²SCAN+rVV10 gap changes by −25 meV when squeezed and by +23 meV when stretched, so dE/d ln V is 1.21 eV and dE/dP is −27.6 meV per GPa.", "The least direct gap changes by −18 meV when squeezed and by +15 meV when stretched, so its dE/d ln V is 0.84 eV and its dE/dP is −19.2 meV per GPa.", "A slope of under 1 eV in the volume is within the method's error, so even its sign is unsure."]}, "run_times": {"this_property": ["r²SCAN+rVV10 relaxation in a fixed cell, 5 runs (28 atoms, 108 k-points): from 9 s (1 step) to 25 s (5 steps) on 16 vCPUs (AMD EPYC), summing to 85 s.", "r²SCAN+rVV10 single point with band energies, 3 runs (28 atoms, 48 k-points, bands at 30 k-points): 9 to 12 s each on 16 vCPUs (AMD EPYC), summing to 32 s.", "Together these used 31 vCPU-minutes."]}}